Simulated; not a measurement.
{"material": "amorphous Si₃₈Ge₂₃Se₃₉", "family": "infrared chalcogenide glasses", "design": {"base": "Ge", "second": "Se", "second_percent": 39, "third": "Si", "third_percent": 38, "fourth": null, "fourth_percent": 0}, "nominal_atomic_percent": {"Ge": 23.0, "Se": 39.0, "Si": 38.0}, "method": "One cell of this glass, which learned potentials quenched from the melt and DFT then relaxed. One cell's values scatter about the glass's. The melts were cooled under a load, which was chosen to bring six trial glasses near their measured densities. So fast a quench leaves more disorder than a real glass has, and the composition may really crystallise or unmix. VASP then calculated the cells in r²SCAN+rVV10 at one k-point, without spin. A cell counts as relaxed if no force is over 0.15 eV/Å. A learned potential proposes how the ions follow a strain or a field, and directions in which it slides are pinned. That can leave one cell's modulus a fifth too high. The moduli are Voigt's averages, an upper bound. Neighbours are counted within 0.4 Å of the sum of their covalent radii but not across four-membered rings, and their means are over the atoms. The mean bond length averages each kind of bond's median. The formation energy is from the elements' crystals and molecules, whose runs had their own cutoff and k-meshes, with no correction. The electrons' responses are plain r²SCAN's. The spectrum is of independent electrons on a finer mesh, with the empty bands raised by HSE06's shift. Tauc's line is fitted where α is 100,000 to 400,000 per cm. The index is at 1550 nm, from that spectrum alone. The index leaves out the defects' absorption, below the Tauc gap or under 0.25 eV in r²SCAN. A nearly gapless cell's index can be a fifth from the others'.", "check_against_measurements": {"summary": "Against measurements on chalcogenide films and glasses, this method's mean error, and its root-mean-square error in a change, were: density 3% low and 4% (32 cases, and 1 with no value); Young's modulus 14% low and 20% (32 cases); index 7% high and 11% (18 cases); dielectric constant κ 4% high and 24% (8 cases, and 2 with no value); Tauc gap 22% low and 29% (27 cases). Over amorphous materials of all sorts, they were 1% high and 2% for 50 bond lengths, and 1% high and 13% for 53 coordination numbers. Between like materials the Tauc gap did no better than predicting no change. There were too few cases to judge dielectric constant κ. No formation energy or thermal conductivity was compared.", "properties": {"density": {"bar": "met", "least_change_taken_as_resolved": "10%"}, "Young's modulus": {"bar": "missed, with an error in a change of 20%, against a bar of 13% and 44% for predicting no change", "least_change_taken_as_resolved": "22%"}, "refractive index": {"bar": "missed, with an error in a change of 11%, against a bar of 3.5% and 22% for predicting no change", "least_change_taken_as_resolved": "13%"}, "mean bond length": {"bar": "missed, with an error in a change of 2.7% among films, against a bar of 2% and 22% for predicting no change", "least_change_taken_as_resolved": "4%"}, "mean coordination number": {"bar": "missed, with an error in a change of 13% (15% among films), against a bar of 10% and 69% for predicting no change", "least_change_taken_as_resolved": "17%"}}, "failed": {"Tauc gap, between like materials": "an error in a change of 29%, against a bar of 9% and 24% for predicting no change"}}, "atoms_in_the_cell": {"Ge": 23, "Se": 39, "Si": 38}, "density_g_per_cm3": 3.832, "youngs_modulus_gpa": 47.521, "mean_coordination": 3.22, "mean_bond_length_angstrom": 2.382, "formation_energy_ev_per_atom": -0.116, "static_dielectric_constant": 10.575, "refractive_index": 3.029, "tauc_gap_ev": 1.409, "bulk_modulus_gpa": 28.88, "shear_modulus_gpa": 19.385, "electronic_dielectric_constant": 8.497, "hse06_gap_between_levels_at_gamma_ev": 1.275, "failures": [], "structure_from_the_learned_potential": {"cubic_cell_side_angstrom": 13.615, "positions_angstrom": {"Ge": [[13.256, 1.268, 12.288], [13.244, 6.089, 2.357], [6.172, 5.007, 13.355], [1.906, 9.055, 4.435], [7.638, 6.094, 3.744], [10.459, 1.327, 4.207], [12.543, 0.228, 5.094], [6.423, 13.132, 1.832], [7.003, 1.705, 8.481], [3.793, 1.071, 6.862], [13.428, 12.463, 3.217], [12.166, 12.815, 13.048], [0.247, 11.006, 12.649], [3.33, 2.629, 12.647], [5.341, 1.274, 12.609], [1.8, 0.783, 13.287], [13.562, 9.979, 3.138], [5.086, 1.183, 10.116], [12.384, 6.81, 11.981], [5.954, 1.932, 2.466], [3.411, 11.899, 1.795], [6.925, 8.21, 4.747], [6.957, 5.925, 10.927]], "Se": [[8.192, 12.257, 12.542], [3.522, 8.158, 2.704], [3.566, 10.093, 5.814], [2.741, 4.405, 2.211], [4.702, 6.883, 7.733], [11.931, 1.784, 2.237], [3.256, 2.74, 10.25], [8.617, 9.918, 4.787], [10.108, 10.344, 8.426], [7.48, 2.359, 4.291], [4.346, 11.478, 11.934], [3.571, 8.386, 12.656], [12.41, 3.813, 9.511], [9.125, 8.884, 11.531], [2.61, 13.231, 5.274], [1.43, 7.257, 5.943], [8.406, 6.928, 7.694], [11.088, 7.366, 5.114], [6.496, 10.181, 7.981], [9.208, 5.035, 11.296], [8.602, 1.755, 10.334], [6.384, 4.148, 8.923], [10.826, 5.208, 1.913], [8.793, 13.138, 6.589], [12.906, 7.814, 9.925], [8.994, 2.054, 0.484], [12.899, 3.45, 13.25], [9.777, 12.313, 2.329], [1.802, 5.509, 10.85], [13.57, 10.649, 6.897], [13.002, 4.149, 5.381], [3.992, 12.935, 8.751], [6.685, 8.763, 1.101], [1.483, 2.216, 7.414], [5.813, 12.54, 5.288], [4.406, 4.206, 5.31], [2.554, 9.08, 9.252], [9.737, 3.56, 7.276], [10.417, 8.926, 1.698]], "Si": [[2.209, 1.376, 3.865], [8.502, 13.449, 0.833], [0.905, 10.673, 8.978], [5.63, 9.247, 3.066], [10.369, 0.406, 9.909], [1.664, 13.567, 2.039], [12.668, 12.753, 7.165], [13.305, 4.712, 11.407], [0.571, 9.448, 0.854], [6.521, 8.085, 7.078], [7.492, 11.283, 6.19], [9.598, 6.927, 0.893], [10.668, 10.369, 10.635], [3.022, 8.35, 7.175], [7.314, 6.509, 1.37], [0.417, 2.092, 5.257], [11.783, 13.184, 1.718], [0.344, 0.529, 8.576], [10.057, 6.908, 12.232], [10.479, 12.558, 8.04], [10.752, 3.613, 5.16], [10.296, 12.431, 11.641], [3.945, 2.899, 3.437], [10.008, 5.608, 4.091], [12.469, 1.581, 10.045], [4.818, 12.864, 0.1], [7.771, 4.758, 7.194], [1.859, 12.711, 9.637], [2.186, 12.38, 11.964], [2.864, 9.585, 0.919], [6.68, 4.352, 5.075], [12.031, 8.086, 3.137], [5.363, 11.586, 3.241], [12.972, 9.977, 10.639], [6.759, 2.705, 0.308], [2.273, 6.453, 12.918], [0.194, 7.206, 0.24], [3.709, 4.74, 0.149]]}}, "structure_relaxed_by_dft": {"cubic_cell_side_angstrom": 13.61, "positions_angstrom": {"Ge": [[13.263, 1.276, 12.257], [13.249, 6.017, 2.362], [6.181, 5.018, 13.375], [1.89, 9.064, 4.457], [7.627, 6.038, 3.784], [10.295, 1.324, 4.05], [12.389, 0.26, 5.052], [6.432, 13.125, 1.827], [6.965, 1.735, 8.377], [3.795, 1.017, 6.777], [13.417, 12.451, 3.241], [12.181, 12.812, 12.992], [0.312, 11.013, 12.603], [3.34, 2.64, 12.64], [5.407, 1.354, 12.606], [1.812, 0.781, 13.285], [13.551, 9.976, 3.139], [5.081, 1.208, 10.082], [12.434, 6.799, 11.984], [5.935, 1.924, 2.513], [3.449, 11.913, 1.764], [6.919, 8.172, 4.789], [6.961, 5.942, 10.929]], "Se": [[8.181, 12.327, 12.539], [3.502, 8.109, 2.725], [3.586, 10.082, 5.815], [2.643, 4.303, 2.14], [4.688, 6.873, 7.77], [12.037, 1.77, 2.217], [3.112, 2.602, 10.251], [8.6, 9.908, 4.788], [10.1, 10.317, 8.44], [7.285, 2.271, 4.528], [4.433, 11.528, 11.877], [3.579, 8.425, 12.657], [12.47, 3.848, 9.484], [9.206, 8.946, 11.701], [2.536, 13.166, 5.241], [1.387, 7.279, 5.984], [8.392, 6.93, 7.767], [11.098, 7.362, 5.137], [6.489, 10.182, 8.005], [9.259, 5.072, 11.181], [8.52, 1.682, 10.284], [6.343, 4.156, 8.981], [10.82, 5.187, 1.928], [8.772, 13.121, 6.63], [12.874, 7.834, 9.89], [9.046, 2.107, 0.521], [12.936, 3.471, 13.221], [9.825, 12.263, 2.257], [1.887, 5.56, 10.855], [13.557, 10.638, 6.86], [12.964, 4.134, 5.358], [4.013, 12.894, 8.681], [6.685, 8.778, 1.15], [1.48, 2.201, 7.351], [5.812, 12.547, 5.295], [4.314, 4.301, 5.267], [2.55, 9.099, 9.254], [9.728, 3.568, 7.298], [10.456, 8.881, 1.701]], "Si": [[2.183, 1.346, 3.854], [8.531, 13.492, 0.86], [0.906, 10.694, 8.944], [5.598, 9.209, 3.111], [10.372, 0.443, 9.883], [1.662, 13.529, 2.041], [12.655, 12.747, 7.137], [13.387, 4.719, 11.38], [0.567, 9.475, 0.839], [6.512, 8.081, 7.123], [7.484, 11.27, 6.2], [9.611, 6.9, 0.884], [10.682, 10.374, 10.641], [3.023, 8.349, 7.179], [7.317, 6.517, 1.392], [0.365, 2.06, 5.21], [11.823, 13.176, 1.678], [0.345, 0.523, 8.54], [10.092, 6.888, 12.224], [10.49, 12.535, 8.066], [10.707, 3.552, 5.14], [10.275, 12.447, 11.611], [3.902, 2.896, 3.446], [10.009, 5.589, 4.139], [12.478, 1.61, 10.01], [4.861, 12.911, 0.066], [7.759, 4.767, 7.254], [1.894, 12.723, 9.586], [2.249, 12.403, 11.916], [2.868, 9.583, 0.938], [6.607, 4.344, 5.158], [12.06, 8.032, 3.148], [5.378, 11.559, 3.259], [12.975, 9.987, 10.617], [6.807, 2.732, 0.379], [2.297, 6.502, 12.934], [0.211, 7.22, 0.275], [3.709, 4.757, 0.145]]}}, "run_times": ["melt and quench on a learned NEP in LAMMPS, and an anneal on PET-MAD-S 1.6, 6 runs (100 atoms): 994 to 1,846 s each on 4 vCPUs (AMD EPYC).", "r²SCAN+rVV10 relaxation in VASP, 6 runs (100 atoms): 340 to 1,482 s each on 16 vCPUs (AMD EPYC).", "r²SCAN response to a field in VASP, 4 runs (100 atoms): 1,239 to 5,072 s each on 16 vCPUs (AMD EPYC, Intel Xeon).", "r²SCAN+rVV10 force constants in VASP, 4 runs (100 atoms): 343 to 655 s each on 16 vCPUs (AMD EPYC, Intel Xeon).", "r²SCAN+rVV10 elastic constants in VASP, 6 runs (100 atoms): 567 to 1,077 s each on 16 vCPUs (AMD EPYC, Intel Xeon).", "HSE06 levels in VASP, 4 runs (100 atoms): 127 to 151 s each on 16 vCPUs (AMD EPYC).", "r²SCAN optical spectrum in VASP, 4 runs (100 atoms): 357 to 594 s each on 16 vCPUs (AMD EPYC, Intel Xeon)."]}